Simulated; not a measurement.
{"material": "amorphous B₆₉Na₂₁Al₁₀ oxide", "family": "silicate glasses and oxynitrides", "design": {"base": "B", "second": "Al", "second_percent": 10, "third": "Na", "third_percent": 21, "fourth": null, "fourth_percent": 0, "nitrogen": 0}, "nominal_atomic_percent": {"Al": 4.37, "B": 30.13, "Na": 9.17, "O": 56.33}, "method": "One cell of this glass, which learned potentials quenched from the melt and DFT then relaxed. One cell's values scatter about the glass's. Springs kept the hot anions from pairing. So fast a quench leaves more disorder than a real glass has, and the composition may really crystallise or unmix. VASP then calculated the cells in r²SCAN+rVV10 at one k-point, without spin. A cell counts as relaxed if no force is over 0.15 eV/Å. A learned potential proposes how the ions follow a strain or a field, and directions in which it slides are pinned. That can leave one cell's modulus a fifth too high. The moduli are Voigt's averages, an upper bound. Neighbours are counted within 1.32 times the cation's usual distance to its three nearest anions, and their means are over the cations. The mean bond length averages each kind of bond's median. The formation energy is from the elements' crystals and molecules, whose runs had their own cutoff and k-meshes, with no correction. The electrons' responses are plain r²SCAN's. The spectrum is of independent electrons on a finer mesh, with the empty bands raised by HSE06's shift. Tauc's line is fitted where α is 30,000 to 200,000 per cm, and no gap is given where it ends well below the cells' lowest transitions. The index is at 633 nm, from ε∞ in a finite field, with that spectrum's dispersion.", "check_against_measurements": {"summary": "Against measurements on dense films and bulk glasses of oxides and oxynitrides, this method's mean error, and its root-mean-square error in a change, were: density 1% low and 5% (45 cases); Young's modulus 18% low and 21% (29 cases); index 1% high and 3% (34 cases); dielectric constant κ 3% low and 37% (76 cases); Tauc gap 13% low and 23% (31 cases, and 1 with no value). Over amorphous materials of all sorts, they were 1% high and 2% for 50 bond lengths, and 1% high and 13% for 53 coordination numbers. No formation energy or thermal conductivity was compared.", "properties": {"density": {"bar": "met", "least_change_taken_as_resolved": "12%"}, "Young's modulus": {"bar": "missed, with an error in a change of 21% (23% among films), against a bar of 11% and 64% for predicting no change", "least_change_taken_as_resolved": "26%"}, "refractive index": {"bar": "missed, with an error in a change of 4.1% among films, against a bar of 3.5% and 19% for predicting no change", "least_change_taken_as_resolved": "7%"}, "dielectric constant κ": {"bar": "missed, with an error in a change of 37% (45% among films), against a bar of 15% and 90% for predicting no change", "least_change_taken_as_resolved": "57%"}, "Tauc gap": {"bar": "missed, with an error in a change of 23%, against a bar of 9% and 39% for predicting no change", "least_change_taken_as_resolved": "26%"}, "mean bond length": {"bar": "missed, with an error in a change of 2.7% among films, against a bar of 2% and 22% for predicting no change", "least_change_taken_as_resolved": "4%"}, "mean coordination number": {"bar": "missed, with an error in a change of 13% (15% among films), against a bar of 10% and 69% for predicting no change", "least_change_taken_as_resolved": "17%"}}}, "atoms_in_the_cell": {"Al": 4, "B": 31, "Na": 9, "O": 57}, "density_g_per_cm3": 2.2, "youngs_modulus_gpa": 48.101, "mean_coordination": 3.795, "mean_bond_length_angstrom": 1.737, "formation_energy_ev_per_atom": -2.574, "bulk_modulus_gpa": 28.318, "shear_modulus_gpa": 19.764, "failures": [], "structure_from_the_learned_potential": {"cubic_cell_side_angstrom": 10.642, "positions_angstrom": {"Al": [[8.798, 8.59, 6.574], [2.512, 2.591, 5.431], [2.032, 5.09, 4.288], [1.645, 0.149, 7.596]], "B": [[4.896, 0.347, 10.344], [5.7, 6.401, 9.422], [9.937, 7.135, 0.533], [6.817, 1.59, 3.453], [8.943, 8.893, 9.454], [0.397, 5.113, 7.366], [8.879, 3.856, 7.071], [9.699, 0.58, 6.081], [1.593, 6.723, 10.03], [2.652, 8.55, 6.322], [8.401, 5.445, 1.57], [2.515, 2.783, 2.802], [2.613, 8.69, 0.499], [8.097, 2.167, 8.673], [0.516, 7.33, 6.134], [6.606, 7.591, 5.101], [0.7, 7.037, 2.762], [2.4, 0.111, 10.12], [2.801, 3.06, 0.434], [5.902, 1.521, 8.276], [2.08, 4.426, 9.183], [8.19, 3.325, 2.694], [4.086, 1.622, 6.692], [4.173, 7.055, 4.85], [6.193, 7.164, 0.43], [4.244, 3.274, 9.203], [3.202, 7.82, 2.588], [6.237, 0.208, 1.673], [8.374, 2.604, 5.09], [7.572, 0.416, 10.205], [7.12, 7.185, 2.722]], "Na": [[6.675, 0.036, 5.949], [5.722, 4.503, 6.36], [3.239, 0.159, 2.578], [3.283, 5.858, 7.283], [10.129, 4.114, 10.235], [5.211, 8.431, 7.735], [9.333, 5.48, 4.655], [6.424, 3.494, 0.326], [9.012, 9.355, 2.002]], "O": [[5.019, 0.125, 1.049], [8.191, 10.058, 9.489], [1.552, 3.982, 5.541], [7.403, 0.16, 0.998], [2.45, 1.869, 3.825], [8.825, 10.194, 5.861], [5.439, 2.839, 8.68], [2.618, 9.356, 7.404], [7.081, 8.215, 6.21], [5.015, 0.863, 7.358], [1.829, 7.837, 2.73], [3.603, 8.164, 1.305], [9.456, 1.85, 5.606], [4.139, 7.689, 3.519], [8.828, 3.357, 3.857], [0.184, 0.362, 6.778], [8.848, 3.263, 8.328], [7.737, 5.956, 2.682], [8.568, 4.074, 1.582], [2.605, 2.237, 1.519], [6.028, 0.598, 9.601], [7.085, 2.524, 2.459], [0.653, 5.972, 3.592], [0.358, 6.408, 10.481], [9.148, 8.323, 8.256], [7.202, 1.775, 4.71], [1.804, 3.677, 10.425], [2.284, 10.03, 0.66], [8.126, 1.754, 9.98], [10.277, 7.417, 1.97], [9.792, 4.836, 6.838], [2.707, 1.325, 6.734], [2.426, 5.819, 9.463], [3.255, 3.83, 8.483], [1.469, 8.202, 5.688], [5.403, 5.969, 8.256], [3.71, 0.411, 9.722], [2.592, 4.109, 2.941], [6.603, 7.751, 1.583], [9.454, 8.399, 10.638], [2.038, 8.028, 10.132], [5.61, 6.675, 5.118], [5.869, 7.79, 9.884], [7.958, 3.63, 6.081], [8.826, 6.132, 0.516], [3.872, 8.092, 5.909], [7.238, 1.58, 7.79], [0.895, 4.338, 8.355], [6.189, 0.431, 3.04], [1.418, 0.44, 9.306], [4.302, 2.66, 5.856], [4.108, 3.094, 10.579], [0.979, 6.31, 6.976], [9.866, 7.464, 5.761], [3.362, 5.932, 4.994], [7.198, 7.925, 3.859], [6.017, 5.813, 0.086]]}}, "structure_relaxed_by_dft": {"cubic_cell_side_angstrom": 10.564, "positions_angstrom": {"Al": [[8.812, 8.544, 6.588], [2.417, 2.451, 5.466], [1.983, 5.079, 4.447], [1.576, 0.137, 7.599]], "B": [[4.865, 0.24, 10.182], [5.631, 6.473, 9.44], [9.903, 7.154, 0.608], [6.621, 1.607, 3.37], [9.061, 8.925, 9.434], [0.668, 4.664, 6.864], [8.83, 3.784, 6.889], [9.657, 0.665, 5.97], [1.592, 6.617, 9.97], [2.552, 8.461, 6.274], [8.202, 5.561, 1.533], [2.381, 2.715, 2.867], [2.661, 8.543, 0.52], [8.053, 2.183, 8.575], [0.496, 7.154, 6.002], [6.578, 7.601, 5.209], [0.7, 6.958, 2.838], [2.368, 0.016, 10.067], [2.777, 2.981, 0.417], [5.921, 1.41, 8.161], [2.04, 4.293, 9.02], [7.92, 3.392, 2.585], [4.096, 1.507, 6.593], [4.199, 6.936, 4.892], [6.056, 7.32, 0.513], [4.231, 3.169, 9.077], [3.253, 7.653, 2.602], [6.173, 0.152, 1.621], [8.206, 2.634, 4.961], [7.596, 0.455, 10.15], [7.005, 7.319, 2.777]], "Na": [[6.722, 10.54, 5.801], [5.608, 4.434, 6.363], [3.313, 0.154, 2.602], [3.338, 5.959, 7.341], [10.027, 4.225, 10.005], [5.069, 8.64, 7.746], [9.074, 5.51, 4.556], [6.327, 3.567, 0.223], [9.211, 9.503, 2.048]], "O": [[4.983, 10.559, 0.959], [8.275, 10.064, 9.441], [1.505, 3.904, 5.742], [7.375, 0.192, 1.005], [2.23, 1.759, 3.857], [8.893, 10.108, 5.792], [5.418, 2.737, 8.532], [2.5, 9.239, 7.378], [7.064, 8.228, 6.315], [5.06, 0.74, 7.203], [1.881, 7.67, 2.729], [3.646, 7.986, 1.315], [9.329, 1.881, 5.41], [4.186, 7.524, 3.54], [8.607, 3.406, 3.724], [0.229, 0.616, 6.696], [8.769, 3.29, 8.202], [7.6, 6.079, 2.681], [8.257, 4.176, 1.487], [2.6, 2.237, 1.571], [6.004, 0.522, 9.46], [6.821, 2.566, 2.379], [0.62, 5.937, 3.722], [0.384, 6.353, 10.522], [9.311, 8.355, 8.241], [7.055, 1.772, 4.612], [1.774, 3.549, 10.294], [2.325, 9.88, 0.708], [8.034, 1.824, 9.907], [10.199, 7.376, 2.069], [9.856, 4.537, 6.48], [2.722, 1.248, 6.774], [2.359, 5.696, 9.35], [3.269, 3.755, 8.353], [1.371, 8.159, 5.616], [5.382, 5.956, 8.299], [3.664, 0.276, 9.569], [2.431, 4.023, 3.122], [6.489, 7.93, 1.652], [9.56, 8.46, 0.071], [2.104, 7.906, 10.048], [5.623, 6.639, 5.243], [5.765, 7.893, 9.845], [7.788, 3.608, 5.992], [8.712, 6.259, 0.521], [3.788, 7.996, 5.898], [7.26, 1.504, 7.687], [0.919, 4.175, 8.161], [6.03, 0.417, 2.979], [1.341, 0.366, 9.318], [4.236, 2.526, 5.711], [4.084, 2.976, 10.46], [1.099, 6.06, 6.597], [9.732, 7.309, 5.768], [3.445, 5.763, 5.036], [7.085, 8.004, 3.951], [5.903, 5.948, 0.22]]}}, "run_times": ["melt and quench on the learned potential PET-MAD-S 1.6 (with VASP's single points, to correct its pressure), 6 runs (96 to 101 atoms): 5,925 to 7,503 s each on 4 vCPUs (AMD EPYC).", "r²SCAN+rVV10 relaxation in VASP, 6 runs (96 to 101 atoms): 586 to 2,007 s each on 16 vCPUs (AMD EPYC).", "r²SCAN response to a field in VASP, 4 runs (96 to 101 atoms): 1,061 to 1,608 s each on 16 vCPUs (AMD EPYC).", "r²SCAN response to a field in VASP (again, by damped steps, as the Born charges had missed their sum rule), 2 runs (96 to 100 atoms): 815 to 2,052 s each on 16 vCPUs (AMD EPYC, Intel Xeon).", "r²SCAN+rVV10 force constants in VASP, 4 runs (96 to 101 atoms): 894 to 2,038 s each on 16 vCPUs (AMD EPYC).", "r²SCAN+rVV10 elastic constants in VASP, 5 runs (96 to 101 atoms): 1,421 to 2,288 s each on 16 vCPUs (AMD EPYC).", "HSE06 levels in VASP, 4 runs (96 to 101 atoms): 132 to 166 s each on 16 vCPUs (AMD EPYC).", "r²SCAN optical spectrum in VASP, 4 runs (96 to 101 atoms): 435 to 1,201 s each on 16 vCPUs (AMD EPYC).", "r²SCAN+rVV10 elastic constants in VASP, with no result: 1,923 s on 16 vCPUs (AMD EPYC)."]}